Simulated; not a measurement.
{"series": "Pd adatoms on faces of Nb", "what_changes": "the face", "about": "These values are gathered from the members' own records, and the series may have further members that aren't given here. A pair of members is compared in the methods that have both. The methods disagree on it if two put it in opposite orders, each by more than any stated margin, and it's otherwise too close to tell if one is within that margin. Signs are counted likewise. A percentage is null where the mean size is within the margin. Agreement between methods doesn't show that they're right.", "quantities": [{"quantity": "barrier for hopping, in the easiest direction, in eV", "methods_and_checks": ["Plane-wave PAW in the DFT code. Sites and paths were searched on a learned potential that was corrected to each member's first method, and were converged in every semilocal one, while any hybrid's values are single points. A barrier for hopping is the highest saddle on the lowest route that was found from the adatom's lowest site to a copy of it, less that site's energy. On flat faces, mostly of metals, r²SCAN+rVV10's barriers have a median error of 26% against 87 measurements, which misses our mark of 20%."], "members": [{"member": "Nb(100)", "r²SCAN+rVV10": 1.118, "PBEsol": 1.132, "RPBE": 0.929}, {"member": "Nb(110)", "r²SCAN+rVV10": 0.443, "PBEsol": 0.459, "RPBE": 0.412}], "agreement": {"margin": 0.02, "all methods": {"on_each_member's_sign": {"agree": 2, "disagree": 0}, "on_each_pair's_order": {"agree": 1, "disagree": 0}}, "PBEsol against r²SCAN+rVV10": {"on_each_member's_sign": {"agree": 2, "disagree": 0}, "on_each_pair's_order": {"agree": 1, "disagree": 0}, "mean_difference": 0.015, "mean_absolute_difference_as_percent_of_the_mean_size": 1.9, "mean_absolute_difference_in_changes_between_members_as_percent_of_their_mean_size": 0.3}, "RPBE against r²SCAN+rVV10": {"on_each_member's_sign": {"agree": 2, "disagree": 0}, "on_each_pair's_order": {"agree": 1, "disagree": 0}, "mean_difference": -0.11, "mean_absolute_difference_as_percent_of_the_mean_size": 14.1, "mean_absolute_difference_in_changes_between_members_as_percent_of_their_mean_size": 23.4}}}, {"quantity": "adsorption energy, in eV", "methods_and_checks": ["Plane-wave PAW in the DFT code. Sites and paths were searched on a learned potential that was corrected to each member's first method, and were converged in every semilocal one, while any hybrid's values are single points. An adsorption energy is from the clean slab and the free atom, and is negative where the atom binds. Against 26 measured adsorption energies of metal atoms, nearly all on metals, r²SCAN+rVV10's median error is 26% (0.53 eV; always guessing the measured median gives 15%), and it binds too strongly in 21. That misses our mark of 10%."], "members": [{"member": "Nb(100)", "r²SCAN+rVV10": -5.417, "PBEsol": -5.451, "RPBE": -4.319}, {"member": "Nb(110)", "r²SCAN+rVV10": -5.022, "PBEsol": -4.985, "RPBE": -3.993}], "agreement": {"margin": 0.02, "all methods": {"on_each_member's_sign": {"agree": 2, "disagree": 0}, "on_each_pair's_order": {"agree": 1, "disagree": 0}}, "PBEsol against r²SCAN+rVV10": {"on_each_member's_sign": {"agree": 2, "disagree": 0}, "on_each_pair's_order": {"agree": 1, "disagree": 0}, "mean_difference": 0.0015, "mean_absolute_difference_as_percent_of_the_mean_size": 0.7, "mean_absolute_difference_in_changes_between_members_as_percent_of_their_mean_size": 18.0}, "RPBE against r²SCAN+rVV10": {"on_each_member's_sign": {"agree": 2, "disagree": 0}, "on_each_pair's_order": {"agree": 1, "disagree": 0}, "mean_difference": 1.06, "mean_absolute_difference_as_percent_of_the_mean_size": 20.4, "mean_absolute_difference_in_changes_between_members_as_percent_of_their_mean_size": 17.5}}}]}